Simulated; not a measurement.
{"formula": "RbCuO2", "space_group": "Cmcm", "property": "electric field gradients and quadrupole couplings", "method": {"name": "r²SCAN", "program": "dft", "known_error": "In our tests on 74 crystals, 83 quadrupole couplings of various elements lay typically 10% from the measured ones, and within 25% four times in five, though small ones can be far off."}, "notes": ["The gradients are for atoms at rest. Vzz is the tensor's principal value of largest size. A coupling is the size of eQVzz/h, for the isotope's tabulated quadrupole moment Q (Stone, IAEA, INDC(NDS)-0833, 2021).", "The remaining notes are on the crystal's structure and ground state.", "In our tests on oxides and fluorides of Cu or Ag that is beyond divalent, the gap in r²SCAN was typically 45 to 65% narrower than HSE06's, which may itself be too wide."], "values": {"sites": {"Rb": {"Vzz_1e21_V_per_m2": 3.25, "asymmetry": 0.34, "isotope": "87Rb", "quadrupole_coupling_size_MHz": 10.5, "highest_NQR_line_MHz": 5.35}, "Cu": {"Vzz_1e21_V_per_m2": -10.5, "asymmetry": 0.21, "Vzz_axis": "along a", "isotope": "63Cu", "quadrupole_coupling_size_MHz": 55.6, "highest_NQR_line_MHz": 28.0}, "O": {"Vzz_1e21_V_per_m2": -11.0, "asymmetry": 0.11, "isotope": "17O", "quadrupole_coupling_size_MHz": 6.84, "highest_NQR_line_MHz": 2.05}}}, "structure": {"cell": {"a": 4.84, "b": 11.878, "c": 5.407}, "sites": [["Rb", "4c", 0, 0.1915, 0.25], ["Cu", "4c", 0, 0.498, 0.25], ["O", "8f", 0, 0.3976, -0.0038]], "relaxed_in": "r²SCAN", "starting_structure": "a measured one from the Crystallography Open Database"}, "ground_state": {"method": "r²SCAN", "program": "dft", "energy_above_hull_meV_per_atom": 0, "magnetic_order": "none"}, "notes_on_the_results": {"notes": ["By Löwdin's projections, Cu's d orbitals hold 9.14 electrons, and dxy + dx²−y² − (dxz + dyz)/2 − dz² is −0.70, with z along the axis of Vzz. These counts move charge from anions to cations, so they compare only between sites with like neighbours, and to about 0.03 electron. A positive imbalance makes Vzz more positive, but uneven p orbitals, which aren't counted, often outweigh it."]}, "run_times": {"this_property": ["r²SCAN single point with electric field gradients (8 atoms, 300 k-points): 9 s on 4 vCPUs (AMD EPYC).", "r²SCAN single point (8 atoms, 300 k-points): 7 s on 4 vCPUs (AMD EPYC).", "Together these used 64 vCPU-seconds."]}}